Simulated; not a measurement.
{"formula": "ZrSiTe4", "space_group": "Cmc2_1", "property": "spin–orbit splittings at the band edges", "method": {"name": "r²SCAN with spin–orbit coupling", "program": "dft", "known_error": "In our tests on 11 semiconductors with no atom heavier than tellurium, r²SCAN's split-off energies were typically 5% under the measured ones (in Carrier and Wei, arXiv:cond-mat/0403409), while its gaps are usually too narrow, and its spin splittings have had only one test against measurement (Sakano et al., arXiv:1205.3005)."}, "notes": ["The bands, and so the gap, were made self-consistent with spin–orbit coupling, with no atom moved.", "Coordinates of k are in the reciprocal axes of the conventional cell.", "The remaining notes are on the crystal's structure and ground state.", "Without spin–orbit coupling, a narrow gap in r²SCAN+rVV10 of a compound of Sb, Te, Hg or Tl can be too wide as well as too narrow."], "structure": {"cell": {"a": 3.977, "b": 16.096, "c": 10.984}, "sites": [["Zr", "4a", 0, 0.1546, 0], ["Si", "4a", 0, 0.2691, 0.1919], ["Te", "4a", 0, 0.1258, 0.7218], ["Te", "4a", 0, 0.2194, 0.4183], ["Te", "4a", 0, 0.3986, 0.6863], ["Te", "4a", 0, 0.4807, 0.4676]], "relaxed_in": "r²SCAN+rVV10", "starting_structure": "a calculated one from the Alexandria database"}, "values": {"r²SCAN_gap_without_the_coupling_eV": 0.52, "r²SCAN_gap_with_the_coupling_eV": 0.45, "valence_top_at": "near k = (0.01, 1, 0)", "conduction_bottom_at": "near k = (0.01, 0.02, 0.48)", "valence_spin_splitting_meV": 12, "valence_spin_splitting_coefficient_α_eV_Å": 0.29, "conduction_spin_splitting_meV": 3}, "ground_state": {"method": "r²SCAN+rVV10", "program": "dft", "energy_above_hull_meV_per_atom": 14, "magnetic_order": "none"}, "notes_on_the_results": {"notes": ["Without the coupling, the valence edge at the zone-boundary point k = (0, 1, 0) has three levels within 397 meV. With it, the second pair of levels there lies 206 meV lower than the first, and the third 548 meV lower. The closest fit to one threefold level has a split-off energy of 358 meV. That doesn't count as a value, since levels so far apart may be unrelated, and fit by chance.", "Without the coupling, the conduction edge isn't a threefold level that lies clear of the other bands, so it gets no split-off energy.", "Spins at the valence edge: the band's two branches lie 12 meV apart. The edge lies 0.022 Å⁻¹ from the zone-boundary point k = (0, 1, 0), where time reversal makes them meet, and 2.5 meV higher than the band there. Near that point they part by 2αk, with a linear coefficient α of 0.29 eV Å along [1 0 0] and next to nothing across it. The spins keep mostly to one axis, along [0 1 0]. Their component along it makes up 100% of their squared length, with each direction of k weighted by its splitting squared. Rashba's pattern makes up 53% of the spins' squared length, with the same weights.", "Spins at the conduction edge: the band's two branches lie 3.5 meV apart. The edge lies 0.018 Å⁻¹ from the zone-boundary point k = (0, 0, 0.5), where time reversal makes them meet, and 1.3 meV lower than the band there. At that point the level is fourfold, or nearly, so no one linear coefficient describes it. In the directions that were tried, a step of 0.004 Å⁻¹ parts the two levels nearest the gap as an α of up to 0.09 eV Å would, which doesn't count."]}, "run_times": {"this_property": ["r²SCAN single point, 2 runs (12 atoms): 17 s (48 k-points) and 27 s (120 k-points) on 4 vCPUs (AMD EPYC).", "r²SCAN single point with band energies (12 atoms, 81 k-points, bands at 99 k-points): 25 s on 16 vCPUs (AMD EPYC).", "r²SCAN single point with band energies (12 atoms, 81 k-points, bands at 18 k-points): 52 s on 4 vCPUs (AMD EPYC).", "r²SCAN+SOC single point with band energies (12 atoms, 81 k-points, with a search for the band edges over many further k-points): 80 s on 16 vCPUs (AMD EPYC).", "Together these used 34 vCPU-minutes."]}}